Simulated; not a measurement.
{"formula": "Ti2RuCu", "space_group": "P4/mmm", "property": "Mössbauer parameters", "of": {"nucleus": "99Ru"}, "method": {"name": "r²SCAN", "program": "dft", "known_error": "In our tests its isomer shifts missed 11 measured ones by 0.06 mm/s on average, of a range of 1.9."}, "notes": ["The parameters are for atoms at rest. Velocities are for the γ ray of 89.4 keV. The coupling is eQVzz, for the excited level's tabulated quadrupole moment Q of +231 mb (Stone, IAEA, INDC(NDS)-0833, 2021).", "The isomer shift is against Ru metal, from the density at the nucleus by a straight line that is fitted to the measured shifts of 11 sites. Four of those are complex ions, which we calculated in salts of our own choice. We haven't compared this nucleus's calculated couplings with measured ones."], "values": {"sites": {"Ru": {"isomer_shift_mm_per_s": 0.21, "quadrupole_coupling_mm_per_s": -0.23, "Vzz_1e21_V_per_m2": -2.92, "asymmetry": 0, "Vzz_axis": "along c"}}}, "structure": {"cell": {"a": 4.322, "c": 3.07}, "sites": [["Ti", "2e", 0, 0.5, 0.5], ["Ru", "1a", 0, 0, 0], ["Cu", "1c", 0.5, 0.5, 0]], "relaxed_in": "r²SCAN", "starting_structure": "a calculated one from the Alexandria database"}, "ground_state": {"method": "r²SCAN", "program": "dft", "energy_above_hull_meV_per_atom": 78, "magnetic_order": "none"}, "notes_on_the_results": {"notes": ["By Löwdin's projections, Ru's d orbitals hold 7.46 electrons, and dxy + dx²−y² − (dxz + dyz)/2 − dz² is +0.02, with z along the axis of Vzz. These counts move charge from anions to cations, so they compare only between sites with like neighbours, and to about 0.03 electron. A positive imbalance makes Vzz more positive, but uneven p orbitals, which aren't counted, often outweigh it."]}, "run_times": {"this_property": ["r²SCAN single point with electric field gradients (4 atoms, 16,848 k-points): 29 s on 16 vCPUs (Intel Xeon).", "r²SCAN single point with electric field gradients (4 atoms, 6,800 k-points): 39 s on 4 vCPUs (Intel Xeon).", "r²SCAN single point (4 atoms, 3,630 k-points): 20 s on 4 vCPUs (Intel Xeon).", "Together these used 12 vCPU-minutes."]}}